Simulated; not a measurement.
{"formula": "Sr2TbAlSe5", "space_group": "Cmc2_1", "property": "point defect", "of": {"defect": "Al on Tb's site"}, "method": {"name": "r²SCAN+rVV10 supercell at one k-point, searched from several starting structures in PBEsol, corrected for its size, and set against HSE06's band edges", "program": "VASP 6.6.1, with our DFT code for the band edges and the permittivity, and pydefect 0.10.1 for the correction", "known_error": "This sort of defect wasn't checked systematically, but donors' levels deeper than 0.1 eV were 0.4 eV from measured ones on average, and anion vacancies' 0.6 eV, and localised holes were up to 0.8 eV too deep; formation energies were 0.5 eV off for Schottky and Frenkel pairs, nearly all in halides, and a like calculation of neutral oxygen vacancies was 0.8 eV off."}, "notes": ["Charges from +2 to −2 were calculated, in a supercell of 54 atoms whose images lie 11.0 Å apart. There, at one mean-value k-point, away from Γ, VASP relaxed 19 defect structures with PBEsol, and then, with r²SCAN+rVV10, the best at each charge that the defect held. A relaxation stops, often at its first step in the second functional, once it is predicted to gain under 4 meV more in the first or 8 meV in the second, and that gain is counted. One that runs out of steps may have up to 50 meV left. The size correction (after Kumagai and Oba) uses a static permittivity of 12.5 to 13.1 by axis.", "The remaining notes are on the crystal's structure and ground state.", "Tb is calculated as trivalent, with its 4f electrons held in the core, so their moment and levels are left out. Its PAW file is pslibrary's, regenerated with an added f projector that was set by agreement with VASP.", "The gap in r²SCAN+rVV10 is usually too narrow, but the 4f levels that are left out, above all Pr's and Tb's, can really lie inside a wide gap, and make the real one narrower still."], "caution": "Some of these results are doubtful; see the notes after them.", "values": {"host_band_gap_eV": 2.46, "stable_charges": [1, 0], "transition_levels": [{"charges": "+1/0", "above_valence_band_eV": 0.25, "below_conduction_band_eV": 2.21, "kind": "hole localised at the defect"}], "formation_energy_with_fermi_level_at_valence_band_top_eV": {"+2": 0.79, "+1": 0.48, "0": 0.73, "-1": 3.25, "-2": 6.38}, "formation_energy_with_fermi_level_in_mid_gap_eV": 0.73, "growth_for_these_energies": {"favours_the_defect": "most", "chemical_potentials_from_elements_at_0_K_eV": {"Al": 0.0, "Tb": -2.85}, "in_equilibrium_with": ["the phases into which the crystal would decompose, in its place", "solid SrAl₂Se₄ from the Materials Project", "solid SrTb₂Se₄ from the Materials Project"]}, "unpaired_electrons_outside_4f_shells": {"+1": 1, "0": 0}, "capture_of_a_carrier": {"charge_before": 1, "captures": "electron", "zero_phonon_line_eV": 2.21, "relaxation_energy_eV": 0.78, "mean_phonon_energy_meV": 21, "huang_rhys_factor": 37.4, "classical_barrier_to_nonradiative_capture_eV": 0.66, "emission_peak_if_radiative_eV": 1.43, "emission_width_at_300_K_eV": 0.48}}, "structure": {"cell": {"a": 4.088, "b": 18.367, "c": 12.823}, "sites": [["Sr", "4a", 0, 0.1168, 0], ["Sr", "4a", 0, 0.1248, 0.3561], ["Tb", "4a", 0, 0.2064, 0.655], ["Al", "4a", 0, 0.4425, 0.2549], ["Se", "4a", 0, 0.0423, 0.6505], ["Se", "4a", 0, 0.2941, 0.0053], ["Se", "4a", 0, 0.3166, 0.3137], ["Se", "4a", 0, 0.356, 0.6761], ["Se", "4a", 0, 0.4975, 0.9148]], "relaxed_in": "r²SCAN+rVV10", "starting_structure": "a calculated one from the Alexandria database"}, "ground_state": {"method": "r²SCAN+rVV10", "program": "our DFT code", "energy_above_hull_meV_per_atom": 8, "magnetic_order_without_4f_moments": "none"}, "notes_on_the_results": {"notes": ["Aligned by the mean electrostatic potential, HSE06's valence-band top lies 0.30 eV below r²SCAN+rVV10's, and its conduction-band bottom 0.13 eV above r²SCAN+rVV10's, whose gap is 2.03 eV with the supercell's settings. The 4f electrons of Tb are held in the core, so any band edge, level or trapping that they would bring is left out. Unless it is said below, a deep level stays put while those edges move, so its depth changes by that edge's shift.", "At the level (+1/0) the hole is localised on a pair of Se that were 3.69 Å apart. Its energy is taken from the orbital that it empties, in the distorted cell with that orbital filled, since r²SCAN would spread it out, and moves with the valence-band top from r²SCAN to HSE06. No negative state was found to be stable in the gap (though the crossing (0/−1) lies only 0.06 eV inside the conduction band).", "At a charge of 0, it has 6 Se at 2.47 to 3.09 Å, where Tb had 6 Se at 2.76 to 3.01 Å. At a charge of +1 the defect has the localised hole. It is shared by two Se, which close from 3.69 to 3.19 Å and hold 43% and 37% of its orbital.", "At a charge of +2 it or the atoms near it can rearrange, but the best such structure that was found misses being stable by 0.31 eV where it comes nearest: it has 6 Se at 2.47 to 2.89 Å, where Tb had 6 Se at 2.76 to 3.01 Å, and lies 0.5 Å off the site, and 2 Se atoms have moved 0.8 to 0.9 Å towards the defect's site, and two Se have formed a bond of 2.45 Å.", "These energies put the crystal 8 meV per atom above its competing phases of other formulas, which is within the functional's error, so it is taken as level with them, which narrows the chemical potentials' range or fixes them.", "At a charge of +1 the defect can capture an electron from the conduction-band bottom, which frees 2.21 eV. The atoms then move, by 5.4 amu^½ Å in mass-weighted distance, and give 0.78 eV to phonons, so the emission peaks at 1.43 eV. Of that relaxation, 0.17 eV is the correction for the cell's size, mostly for the ions' polarisation beyond it. The motion and its forces are only those within the cell. By the forces that set off that motion, the phonons' mean energy is 21 meV, and so the Huang–Rhys factor is 37. That makes the band 0.30 eV wide at half its height in the cold, and 0.48 eV at 300 K. The two states' parabolas cross 0.66 eV up, which is the classical barrier to capture without light. Any error in HSE06's gap passes into these energies. Stiff modes rule the phonons' mean energy, so the Huang–Rhys factor is a lower bound. In our tests in GaN, this method's emission peaks were 0.15 to 0.9 eV too low.", "At a charge of −2, where it isn't stable, the last carriers may be the band's own, which only so small a cell holds near the defect. An electron that might trap itself beside it wasn't sought. Only the nearest neighbours are listed, so longer bonds may be left out. HSE06 often makes so wide a gap too narrow, by a few tenths of an eV or, in the widest, by over 2 eV, so levels may lie further from one edge or both than is given, and one just inside the true gap may be missed. The edges' error also passes into the formation energies of charged states, and of those with a shallow or localised carrier."]}, "run_times": {"this_property": ["Our DFT code, r²SCAN single point, 2 runs (18 atoms): 32 s (20 k-points) and 84 s (80 k-points) on 4 vCPUs (Intel Xeon).", "Our DFT code, r²SCAN single point with band energies (18 atoms, 20 k-points, bands at 48 k-points): 29 s on 16 vCPUs (Intel Xeon).", "Our DFT code, r²SCAN single point with band energies, 2 runs (18 atoms): 26 s (20 k-points, bands at 9 k-points) and 61 s (81 k-points, bands at 4 k-points) on 4 vCPUs (Intel Xeon).", "Our DFT code, HSE06 single point (18 atoms, 20 k-points): 3.3 min on 16 vCPUs (Intel Xeon).", "Our DFT code, r²SCAN DFPT Γ-point phonons, permittivity and Born charges with their ground state (18 atoms, 40 k-points, 384-point k-mesh for the field's response in a reduced basis): 40 min on 16 vCPUs (Intel Xeon).", "pydefect, finite-size charge corrections, 32 runs: 1 to 6 s each on 4 vCPUs, summing to 92 s.", "Its runs, timed or not, include those on the perfect crystal, and any on an element, but not those behind its hull of competing phases."]}}